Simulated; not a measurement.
{"property": "hyperfine couplings of a paramagnetic defect, as ESR and ENDOR would see them", "host": "monoclinic HfO₂", "formula": "HfO2", "defect": "Nb on a site of Hf next to an interstitial F", "symbol": "Nb_Hf–F_i", "charge": 1, "spin_S": "1/2", "method": "Every coupling is calculated by DFT, and not measured, in the plane-wave PAW program VASP 6.6.1 (a patched build), with the tensors as in Szász, Hornos, Marsman and Gali (Phys. Rev. B 88, 075202). Each is under its method's name: the screened hybrid HSE06; DD-PBE0, an unscreened hybrid with a share of 1/ε∞ = 0.22 of exact exchange (with ε∞ from r²SCAN in our DFT code); the meta-GGA r²SCAN; or the GGA PBEsol. With less exact exchange a trapped carrier tends to spread further. The cell has 144 sites, on r²SCAN's lattice from our DFT code, with the Γ point alone, a cutoff of 400 eV and the PAW files F, Hf_sv, Nb_sv and O. The starting structure and the spin came from an earlier search over sites, shapes and spins, in r²SCAN and HSE06 in our DFT code. HSE06 relaxed it at that spin, aiming at forces under 0.05 eV/Å. Each method was then made self-consistent at that one structure and spin, from HSE06's orbitals. The contact term includes VASP's perturbative term for the core's polarisation at F, Nb and O, which VASP finds with a GGA's potential in every method. It leaves out the frozen core's polarisation at Hf. No quadrupole coupling is given for Hf, as the field gradient there depends too much on the PAW file or on spin–orbit coupling. The calculation is scalar-relativistic, with no spin–orbit coupling, and so has no g shift and no orbital term. It has no vibrations either. Nuclear spins, moments and abundances are from EasySpin's table, after Stone (IAEA INDC(NDS)-0658 and 0650).", "lab_check": "For nuclei other than transition-metal guests' own, the method passed its check against 73 measured couplings of 45 centres: HSE06's median error in a coupling's size was 7%, with 65 within 30%. DD-PBE0's was 7%, r²SCAN's 10% and PBEsol's 19%. HSE06's median error in 16 measured quadrupole couplings' sizes was 8%, and 58 of 71 centres had the point group of their source's model. Signs weren't checked, and many of the measured values were read from abstracts or from others' tables. Another 8 measured centres have no finished calculation.", "known_error": "In tests in HSE06 on a few centres, the largest coupling of the atom with the most spin changed by up to 7% in a cell twice as large (5 centres, in SiC, AlN, Si₃N₄ and HfO₂), by up to 3% with a higher cutoff and finer grids (9 centres), and by under 1% when relaxed further (10). In the first two of those tests, weaker couplings changed by up to 11% and 6%. All of those were at the Γ point. For five more centres in smaller cells of InGaZnO₄, In₂O₃ and ZnO, three of them at a mean-value point, the higher cutoff and finer grids changed none by over 4%. In narrower gaps the spin reaches further, and the errors are larger: for Se⁺ in Si, in PBEsol, 512 sites on a mesh changed the nearest Si's coupling by about 20%, and a weaker one by over a factor of two. Each PAW file was tested on a few small radicals or free ions, against all-electron X2C in PySCF in the same functional, with the coupling's operator by our own code. Each isotope below has VASP's error in a for the worst test with s-like spin, and for the worst with pure p or d spin, whose a comes from polarisation alone, where there was such a test. Those errors are percentages of the all-electron HSE06 value, and a positive one lies on the side away from zero. With p or d spin, much of r²SCAN's and PBEsol's difference from HSE06 in a is this error in the core's treatment, so b and the atoms' spins compare the functionals more fairly. The field gradients weren't tested in that way. Quadrupole couplings of B, Zn, Ga, Ge and In may be somewhat off. Searching 61 defects again, with three times the random moves, found a lower state at 7 of their 183 stable charges (4%).", "definitions": "Couplings are for H = S·A·I, with the state's whole spin S, and include the sign of the isotope's magnetic moment. The isotropic part a is the contact term. The axial part b is half of the dipolar principal value of largest size, so an axial tensor has a + 2b along its axis and a − b across it. At g = 2, 28.0 MHz splits a line by 1 mT. Vzz is the electric field gradient's principal value of largest size, and η is |Vxx − Vyy|/|Vzz|. In the methods other than HSE06, b and Vzz are from the principal values whose axes lie nearest to HSE06's. An atom's spin is the net spin, in electrons, of all the space that is nearer to it than to any other atom, so a vacancy's is shared among its neighbours. The parts by angular momentum are those within its PAW sphere, which misses much of a diffuse orbital and can take in some of a neighbour's. Places are in Å from the defect's middle. They and the axes are in the Cartesian frame of the primitive cell below. A small v is a vacancy.", "structure_in_HSE06": {"in_words": "One F lies between the sites, with 5 O at 2.09 to 2.54 Å and 3 Hf at 2.23 to 2.42 Å. One Nb lies on a 7-fold site of Hf, with 7 O at 1.90 to 2.28 Å. Those two atoms are 3.56 Å apart.", "atoms_as_element_x_y_z_spin": ["F -0.87 1.27 -0.89 0.09", "Nb 0.87 -1.27 0.89 0.00", "O -0.80 -0.37 0.78 0.00", "O -0.19 -2.77 1.51 0.00", "O 0.17 -1.87 -0.95 0.00", "O 1.52 0.20 2.18 0.00", "O -0.10 0.25 -2.54 0.72", "O 2.42 -2.30 -0.10 0.00", "O 2.00 -2.23 2.45 0.00", "Hf -1.56 -0.80 -1.29 0.00", "O 1.92 0.31 -0.38 0.00", "Hf -1.95 1.39 1.23 0.00", "Hf 1.31 1.82 -1.80 0.00", "O 0.26 3.46 -1.13 0.00", "O -3.12 0.30 -0.34 0.00", "O -2.68 2.88 -0.14 0.00", "O -0.24 2.45 1.52 0.00", "O -2.19 2.93 -2.77 0.00", "O -2.64 0.30 -2.96 0.00"]}, "spin_on_all_atoms_by_element": {"HSE06": {"F": 0.09, "Hf": -0.02, "Nb": 0.0, "O": 0.93}, "DD-PBE0": {"F": 0.09, "Hf": -0.02, "Nb": 0.0, "O": 0.93}, "r²SCAN": {"F": 0.1, "Hf": -0.02, "Nb": 0.0, "O": 0.93}, "PBEsol": {"F": 0.11, "Hf": -0.01, "Nb": 0.0, "O": 0.91}}, "isotopes": {"¹⁹F": {"I": "1/2", "γ/2π_MHz/T": 40.078, "natural_abundance_percent": 100.0, "tests_on_radicals": {"with s-like spin": {"all_electron_a_in_HSE06_MHz": 999, "VASP's_error_percent": {"HSE06": -1, "r²SCAN": 7, "PBEsol": 0}}, "with pure p spin": {"all_electron_a_in_HSE06_MHz": 153, "VASP's_error_percent": {"HSE06": 32, "r²SCAN": 205, "PBEsol": 59}}, "VASP's_error_in_b_in_HSE06_percent": 1}}, "⁹³Nb": {"I": "9/2", "γ/2π_MHz/T": 10.452, "Q_barn": -0.32, "natural_abundance_percent": 100.0, "tests_on_radicals": {"with pure d spin": {"all_electron_a_in_HSE06_MHz": -672, "VASP's_error_percent": {"HSE06": -18, "r²SCAN": -32, "PBEsol": -20}}}}, "¹⁷O": {"I": "5/2", "γ/2π_MHz/T": -5.774, "Q_barn": -0.0256, "natural_abundance_percent": 0.038, "tests_on_radicals": {"with s-like spin": {"all_electron_a_in_HSE06_MHz": -275, "VASP's_error_percent": {"HSE06": 3, "r²SCAN": 15, "PBEsol": 6}}, "with pure p spin": {"all_electron_a_in_HSE06_MHz": -58.8, "VASP's_error_percent": {"HSE06": 5, "r²SCAN": 69, "PBEsol": 19}}, "VASP's_error_in_b_in_HSE06_percent": 2}}, "¹⁷⁷Hf": {"I": "7/2", "γ/2π_MHz/T": 1.728, "Q_barn": 3.37, "natural_abundance_percent": 18.6, "tests_on_radicals": {"with pure d spin": "none", "with s-like spin": {"all_electron_a_in_HSE06_MHz": 511, "VASP's_error_percent": {"HSE06": 10, "r²SCAN": 10, "PBEsol": 12}}, "VASP's_error_in_b_in_HSE06_percent": -7}}}, "about_the_shells": "No symmetry was imposed on the runs. The approximate point group has those of the crystal's operations that keep the nearby atoms within 0.07 Å (0.2 Å in a flexible network, if its bonds match), and the main spins and their couplings within 15%, in HSE06 or on a mesh if one was run. Spins and tensors are averaged over it, since the supercell and its k-point often have less symmetry than the defect. Where they split like nuclei by more than that, the group found is too low. A shell is the nuclei of one element that lie about as far from the defect's middle and whose principal values match within about 5% of the largest, by symmetry or by chance. Its values are their mean, and its place, neighbours and axis are those of one of them. Only the defect's own atoms, those with the most spin and the most strongly coupled are given, and none that lies nearly as close to the defect's image in the next cell. The values are for one frozen structure, whose spin can be gathered on fewer atoms than ESR finds. A real centre that hops or tunnels between like distortions shows their average, and one on another of the host's sites may differ.", "approximate_point_group": "C1", "shells": [{"nucleus": "¹⁹F", "count": 1, "role": "the defect's own", "place_Å": "-0.87 1.27 -0.89", "from_the_nearest_atom_with_the_most_spin_Å": 2.09, "neighbours": "2 O at 2.09 to 2.34 Å and 3 Hf at 2.23 to 2.42 Å", "spin_on_each_atom": {"HSE06": 0.09, "DD-PBE0": 0.091, "r²SCAN": 0.096, "PBEsol": 0.106}, "spin_in_its_sphere_in_HSE06": {"s": 0.004, "p": 0.084}, "isotropic_a_MHz": {"HSE06": 318, "DD-PBE0": 309, "r²SCAN": 325, "PBEsol": 232}, "core's_part_of_a_in_HSE06_MHz": -125, "axial_b_MHz": {"HSE06": 181, "DD-PBE0": 182, "r²SCAN": 189, "PBEsol": 197}, "principal_values_in_HSE06_MHz": [680, 140, 135], "axis_of_b_in_HSE06": "-0.39 0.51 0.77"}, {"nucleus": "⁹³Nb", "count": 1, "role": "the defect's own", "place_Å": "0.87 -1.27 0.89", "from_the_nearest_atom_with_the_most_spin_Å": 3.88, "neighbours": "7 O at 1.90 to 2.28 Å", "spin_on_each_atom": {"HSE06": 0.0, "DD-PBE0": 0.0, "r²SCAN": 0.0, "PBEsol": 0.0}, "isotropic_a_MHz": {"HSE06": 0.64, "DD-PBE0": 0.64, "r²SCAN": 0.88, "PBEsol": 0.92}, "core's_part_of_a_in_HSE06_MHz": 0.01, "axial_b_MHz": {"HSE06": 0.33, "DD-PBE0": 0.32, "r²SCAN": 0.32, "PBEsol": 0.31}, "principal_values_in_HSE06_MHz": [1.29, 0.36, 0.27], "axis_of_b_in_HSE06": "0.35 -0.37 0.86", "quadrupole_coupling_eQVzz/h_MHz": {"HSE06": -74.9, "DD-PBE0": -74.7, "r²SCAN": -73.0, "PBEsol": -72.0}, "η_in_HSE06": 0.42}, {"nucleus": "¹⁷O", "count": 1, "role": "the one with the most spin in HSE06", "place_Å": "-0.10 0.25 -2.54", "neighbours": "1 F at 2.09 Å, 3 Hf at 2.18 to 2.23 Å and 1 O at 2.23 Å", "spin_on_each_atom": {"HSE06": 0.72, "DD-PBE0": 0.709, "r²SCAN": 0.674, "PBEsol": 0.592}, "spin_in_its_sphere_in_HSE06": {"s": 0.013, "p": 0.616}, "isotropic_a_MHz": {"HSE06": -64.8, "DD-PBE0": -61.2, "r²SCAN": -105, "PBEsol": -42.3}, "core's_part_of_a_in_HSE06_MHz": 99.6, "axial_b_MHz": {"HSE06": -116, "DD-PBE0": -114, "r²SCAN": -110, "PBEsol": -94.3}, "principal_values_in_HSE06_MHz": [-297, 51.3, 51.0], "axis_of_b_in_HSE06": "-0.35 0.44 0.83", "quadrupole_coupling_eQVzz/h_MHz": {"HSE06": -11.5, "DD-PBE0": -11.3, "r²SCAN": -10.5, "PBEsol": -8.67}, "η_in_HSE06": 0.19}, {"nucleus": "¹⁷O", "count": 1, "place_Å": "0.10 -0.05 -4.74", "from_the_nearest_atom_with_the_most_spin_Å": 2.23, "neighbours": "3 Hf at 2.06 to 2.15 Å and 1 O at 2.23 Å", "spin_on_each_atom": {"HSE06": 0.186, "DD-PBE0": 0.191, "r²SCAN": 0.205, "PBEsol": 0.231}, "spin_in_its_sphere_in_HSE06": {"s": 0.007, "p": 0.165}, "isotropic_a_MHz": {"HSE06": -50.5, "DD-PBE0": -48.9, "r²SCAN": -57.8, "PBEsol": -37.6}, "core's_part_of_a_in_HSE06_MHz": 26.8, "axial_b_MHz": {"HSE06": -31.7, "DD-PBE0": -32.5, "r²SCAN": -34.5, "PBEsol": -37.0}, "principal_values_in_HSE06_MHz": [-114, -19.2, -18.3], "axis_of_b_in_HSE06": "-0.12 -0.08 0.99", "quadrupole_coupling_eQVzz/h_MHz": {"HSE06": -2.55, "DD-PBE0": -2.65, "r²SCAN": -2.8, "PBEsol": -3.26}, "η_in_HSE06": 0.76}, {"nucleus": "¹⁷⁷Hf", "count": 1, "place_Å": "-1.18 1.41 -4.04", "from_the_nearest_atom_with_the_most_spin_Å": 2.18, "neighbours": "7 O at 2.06 to 2.22 Å", "spin_on_each_atom": {"HSE06": -0.015, "DD-PBE0": -0.014, "r²SCAN": -0.014, "PBEsol": -0.011}, "spin_in_its_sphere_in_HSE06": {"s": -0.001, "p": -0.001, "d": -0.014}, "isotropic_a_MHz": {"HSE06": -16.7, "DD-PBE0": -16.3, "r²SCAN": -16.7, "PBEsol": -14.9}, "axial_b_MHz": {"HSE06": -0.72, "DD-PBE0": -0.7, "r²SCAN": -0.7, "PBEsol": -0.58}, "principal_values_in_HSE06_MHz": [-18.1, -16.5, -15.4], "axis_of_b_in_HSE06": "0.35 -0.58 0.74"}, {"nucleus": "¹⁷⁷Hf", "count": 1, "place_Å": "-0.70 -0.79 -6.60", "from_the_nearest_atom_with_the_most_spin_Å": 4.23, "neighbours": "7 O at 2.04 to 2.24 Å", "spin_on_each_atom": {"HSE06": 0.005, "DD-PBE0": 0.005, "r²SCAN": 0.005, "PBEsol": 0.006}, "spin_in_its_sphere_in_HSE06": {"p": 0.001, "d": 0.004}, "isotropic_a_MHz": {"HSE06": 10.4, "DD-PBE0": 10.7, "r²SCAN": 10.9, "PBEsol": 9.92}, "axial_b_MHz": {"HSE06": 2.37, "DD-PBE0": 2.45, "r²SCAN": 2.56, "PBEsol": 2.98}, "principal_values_in_HSE06_MHz": [15.2, 8.07, 8.0], "axis_of_b_in_HSE06": "0.43 0.41 0.81"}, {"nucleus": "¹⁷⁷Hf", "count": 1, "place_Å": "-1.56 -0.80 -1.29", "from_the_nearest_atom_with_the_most_spin_Å": 2.2, "neighbours": "7 O at 2.06 to 2.27 Å and 1 F at 2.23 Å", "spin_on_each_atom": {"HSE06": -0.003, "DD-PBE0": -0.002, "r²SCAN": -0.003, "PBEsol": -0.001}, "spin_in_its_sphere_in_HSE06": {"d": -0.003}, "isotropic_a_MHz": {"HSE06": -8.58, "DD-PBE0": -8.22, "r²SCAN": -8.53, "PBEsol": -7.06}, "axial_b_MHz": {"HSE06": 1.08, "DD-PBE0": 1.09, "r²SCAN": 1.03, "PBEsol": 1.04}, "principal_values_in_HSE06_MHz": [-9.99, -9.33, -6.42], "axis_of_b_in_HSE06": "0.73 0.49 -0.48"}, {"nucleus": "¹⁷⁷Hf", "count": 1, "place_Å": "1.78 -1.20 -4.40", "from_the_nearest_atom_with_the_most_spin_Å": 3.01, "neighbours": "7 O at 2.05 to 2.26 Å", "spin_on_each_atom": {"HSE06": -0.006, "DD-PBE0": -0.006, "r²SCAN": -0.006, "PBEsol": -0.005}, "spin_in_its_sphere_in_HSE06": {"d": -0.005}, "isotropic_a_MHz": {"HSE06": -6.6, "DD-PBE0": -6.32, "r²SCAN": -5.89, "PBEsol": -3.71}, "axial_b_MHz": {"HSE06": -0.28, "DD-PBE0": -0.27, "r²SCAN": -0.26, "PBEsol": -0.15}, "principal_values_in_HSE06_MHz": [-7.16, -6.45, -6.19], "axis_of_b_in_HSE06": "0.71 -0.48 -0.51"}], "agreement_between_methods": {"about": "Each is against HSE06. The overlap is 1 − Σ|s − s′|/Σ(|s| + |s′|) over all atoms, and is 1 where their spins are the same. The counts and the mean are over the shells above that have a principal value of 5 MHz or more in HSE06, and the mean is of the changes' sizes, in the principal value whose axis lies nearest to that of HSE06's largest. DD-PBE0 has nearly HSE06's share of exact exchange in this host, so their agreement is little test.", "DD-PBE0": {"overlap_of_the_atoms'_spins": 0.99, "shells_with_the_same_sign_of_a": "7 of 7", "same_strongest_shell": true, "mean_change_in_the_largest_principal_value_percent": 2}, "r²SCAN": {"overlap_of_the_atoms'_spins": 0.96, "shells_with_the_same_sign_of_a": "7 of 7", "same_strongest_shell": true, "mean_change_in_the_largest_principal_value_percent": 6}, "PBEsol": {"overlap_of_the_atoms'_spins": 0.88, "shells_with_the_same_sign_of_a": "7 of 7", "same_strongest_shell": true, "mean_change_in_the_largest_principal_value_percent": 16}}, "host_crystal": {"space_group": "P2_1/c", "primitive_cell_Å": ["5.1136 0.0000 -0.0068", "0.0000 5.1816 0.0000", "-0.8647 0.0000 5.2237"], "supercell_matrix": [[-1, 2, -1], [1, 2, 1], [2, -1, -1]], "nearest_image_Å": 12.4}, "run_times": ["a rough start in PBEsol or PBEsol+U, an HSE06 relaxation, and the couplings in HSE06 and then in the three other methods, in VASP (145 atoms): 7,322 s on 16 vCPUs (AMD EPYC)."]}